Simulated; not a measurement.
{"formula": "VCoGa", "space_group": "P6_3/mmc", "property": "Bader charges", "method": {"name": "r²SCAN, with Bader's analysis of the density", "program": "our DFT code", "known_error": "In our tests on over 100 crystals, our DFT code's and VASP's mean charges of an element differed by 0.01 e in the median, and by about 0.3 e at most, in perchlorates, where our DFT code's match a calculation with all the electrons."}, "notes": ["A Bader charge is not an oxidation state: in a salt it's usually smaller, and in an alloy it also counts how the atoms share the space.", "Our own script averages the atoms' charges, and gives any maximum of the density on a bond between two like atoms of a non-metal or metalloid to those atoms.", "Electrons between the atoms, as in an electride, count as an atom's unless the density has a maximum there.", "The remaining notes are on the crystal's structure and ground state.", "r²SCAN puts the magnetic metals Cr, Fe and Co too low in energy beside many of their compounds, so one that has been made can seem unstable, most of all where that element is among its competing phases."], "caution": "The crystal's structure or ground state is in some doubt; see the notes after the results.", "structure": {"cell": {"a": 4.148, "c": 4.918}, "sites": [["V", "2a", 0, 0, 0], ["Co", "2c", "1/3", "2/3", 0.25], ["Ga", "2d", "1/3", "2/3", 0.75]], "relaxed_in": "r²SCAN", "starting_structure": "a calculated one from the Alexandria database"}, "values": {"mean_charges_e": {"V": 0.86, "Co": -0.62, "Ga": -0.24}, "mean_basin_volumes_Å3": {"V": 10.3, "Co": 13.1, "Ga": 13.3}}, "ground_state": {"method": "r²SCAN", "program": "our DFT code", "energy_above_hull_meV_per_atom": 113, "magnetic_order": "antiferromagnetic", "kind_of_order_is_decided_in_this_method": false}, "notes_on_the_results": {"notes": ["The remaining notes are on the crystal's structure and ground state.", "The magnetic order is undecided, since the lowest states are too close to rank with confidence. DFT often gives a metal weak moments that the real one lacks, so this one's may not be real."]}, "run_times": {"this_property": ["Our DFT code, r²SCAN single point with Bader charges (6 atoms, 1,440 k-points, spin-polarised): 85 s on 4 vCPUs (AMD EPYC)."]}}